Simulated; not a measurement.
{"formula": "AuGa2", "space_group": "Fm-3m", "property": "relaxed structure and ground state", "method": {"name": "PBE+D3", "program": "dft", "in_general": "The crystal is relaxed with density functional theory in a plane-wave PAW code, using PBE+D3, with spin. That is PBE, a GGA functional, with the D3(BJ) correction for dispersion forces. DFT starts from a learned potential's guess (PET-MAD or PET-OMat) where that lies near the starting structure, and from the starting structure too where the guess goes far. A few collinear magnetic orders are tried wherever a moment survives, and the relaxation keeps the starting symmetry unless such an order lowers it. All this is at 0 K, for perfectly ordered crystals, without zero-point energy, spin–orbit coupling or a Hubbard U."}, "values": {"volume_Å3_per_atom": 19.07, "density_g_per_cm3": 9.76, "formation_energy_eV_per_atom": -0.212, "band_gap_eV": 0.0, "magnetic_order": "none"}, "structure": {"cell": {"a": 6.117}, "sites": [["Au", "4a", 0, 0, 0], ["Ga", "8c", 0.25, 0.25, 0.25]], "relaxed_in": "PBE+D3", "starting_structure": "a measured one from the Crystallography Open Database", "before_relaxation": {"space_group": "Fm-3m", "cell": {"a": 6.063}, "sites": [["Au", "4a", 0, 0, 0], ["Ga", "8c", 0.25, 0.25, 0.25]]}}, "measured": ["Measured at an unlisted temperature: a = 6.063 Å (Wyckoff, Crystal Structures, volume 1, 1963; COD 9009000). The relaxed volume is 2.7% larger."], "notes_on_the_results": {"notes": ["Relaxed AuGa₂: space group Fm-3m, 3 atoms in the primitive cell, 19.07 Å³ per atom, 9.76 g/cm³", "Neighbours: Au has 8 Ga at 2.65 Å [cube]. Ga has 4 Au at 2.65 Å and 6 Ga at 3.06 Å.", "Formation energy: −0.212 eV per atom, from fcc Au (space group Fm-3m) and α-Ga (space group Cmce).", "Magnetism: no moments. No lower state came from starting with parallel spins.", "Band gap (PBE+D3): none, so it is a metal. The density of states at the Fermi level, averaged over about 0.1 eV, is 0.31 per eV per atom."]}, "run_times": {"this_calculation": ["PBE+D3 single point, 4 runs (3 atoms): from 3 s (8×8×8 k-mesh, light settings) to 4 s (8×8×8 k-mesh, spin-polarised, light settings) on 4 vCPUs (AMD EPYC), summing to 15 s.", "PBE+D3 relaxation, 2 runs (3 atoms, 5 steps): 5 s (9×9×9 k-mesh) and 7 s (15×15×15 k-mesh) on 4 vCPUs (AMD EPYC).", "PBE+D3 single point with band energies (3 atoms, 9×9×9 k-mesh, bands at 132 k-points): 6 s on 4 vCPUs (AMD EPYC).", "s-dftd3, D3 dispersion energies at several volumes (3 atoms): 1 s on 4 vCPUs (AMD EPYC).", "Together these used 2.3 vCPU-minutes."]}}